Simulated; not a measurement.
{"formula": "MgScGaCl6", "space_group": "P-31c", "property": "refractive index and optical absorption", "method": {"name": "r²SCAN+rVV10 by independent particles, moved to HSE06's gap, without excitons, local fields, phonons or spin–orbit coupling", "program": "dft", "known_error": "In our tests on 54 crystals with direct gaps over 1.2 eV, it missed the refractive index measured below the gap by 3% on average, while Abbe numbers were about a quarter too high, and absorption near the edge was often only half the measured."}, "notes": ["The onsets share the error of HSE06's gap. In our tests on 31 oxides and halides of Zn, Cd, Ga, In, Ge, Sn or Sb, HSE06's gap was nearly always narrower than the measured one, by 0.55 eV on average.", "The remaining notes are on the crystal's structure and ground state.", "The gap of a halide in r²SCAN+rVV10 is typically 25 to 35% too narrow, by our tests."], "values": {"refractive_index_at_long_wavelengths": 1.86, "electronic_permittivity": 3.47, "refractive_index_at_589_nm": 1.91, "refractive_index_at_589_nm_by_polarisation": {"across c": 1.91, "along c": 1.92}, "birefringence_at_long_wavelengths": 0.007, "birefringence_at_589_nm": 0.012, "abbe_number": 22, "onset_of_direct_absorption_at_1_per_μm_eV": 4.06, "onset_above_band_gap_eV": 0.28, "onset_of_direct_absorption_at_10_per_μm_eV": 4.17, "direct_absorption_at_589_nm_per_μm": 0, "efficiency_of_an_ideal_solar_cell_0.5_μm_thick_by_direct_absorption_percent": 0.0}, "structure": {"cell": {"a": 6.466, "c": 12.703}, "sites": [["Mg", "2c", "1/3", "2/3", 0.25], ["Sc", "2d", "2/3", "1/3", 0.25], ["Ga", "2b", 0, 0, 0], ["Cl", "12i", 0.0007, 0.3699, 0.6379]], "relaxed_in": "r²SCAN+rVV10", "starting_structure": "a calculated one from the Alexandria database"}, "ground_state": {"method": "r²SCAN+rVV10", "program": "dft", "energy_above_hull_meV_per_atom": 49, "magnetic_order": "none"}, "notes_on_the_results": {"notes": ["Every transition is moved up by 0.91 eV, which makes the least direct gap 3.94 eV, as in HSE06. The band gap in HSE06 is 3.78 eV, and without phonons nothing is absorbed between the two.", "The transition across r²SCAN+rVV10's least direct gap, at Γ, is forbidden or nearly so: its Kane energy 2|p|²/m is under 0.01 eV. The first transition at that point whose mean Kane energy is 1 eV or more lies 1.75 eV higher.", "Some polarisation reaches 1 per μm at 4.03 eV, and at 4.11 eV all of them do, a spread of 0.08 eV. By axis, it is first reached at 4.03 eV across c and 4.11 eV along c.", "Up to 11 eV, the mean ε₂, smoothed by 0.1 eV, has peaks of 2.5 at 4.4 eV, 4.8 at 6.2 eV and 4.3 at 8.1 eV."]}, "run_times": {"this_property": ["HSE06 single point with band energies (18 atoms, 32 k-points, bands at 1 k-point): 39 s on 16 vCPUs (Intel Xeon).", "r²SCAN+rVV10 single point with independent-particle optics (18 atoms, 48 k-points, 170 bands, k·p interpolation between the k-points): 1.8 min on 4 vCPUs (Intel Xeon).", "r²SCAN+rVV10 single point with independent-particle optics (18 atoms, 48 k-points, 1 k-point for the optics, 47 empty bands): 65 s on 4 vCPUs (Intel Xeon).", "Together these used 22 vCPU-minutes."]}}